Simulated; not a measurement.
{"formula": "Zn3Sb4O6F6", "space_group": "I-43m", "property": "vacancy", "of": {"defect": "Sb vacancy", "charge": 0}, "method": {"name": "r²SCAN supercell, relaxed in a fixed cell", "program": "dft", "known_error": "In 25 pure metals the vacancy's energy was 0.3 eV from the measured one on average and up to 1.1 eV off, and five vacancies other than O's in compounds with a gap were 0.2 to 1.1 eV too low; no alloy or metallic compound was checked, and of magnetic compounds only two oxides, whose O vacancies were 0.3 and 0.9 eV too high."}, "notes": ["Only the neutral defect was calculated, though in a crystal with a gap a charged one may cost less.", "The values leave out spin–orbit coupling.", "The remaining notes are on the crystal's structure and ground state.", "The gap in r²SCAN is typically 20 to 30% too narrow, by our tests."], "structure": {"cell": {"a": 8.167}, "sites": [["Zn", "6b", 0, 0.5, 0.5], ["Sb", "8c", 0.1608, 0.1608, 0.1608], ["O", "12e", 0.2498, 0, 0], ["F", "12d", 0.25, 0.5, 0]], "relaxed_in": "r²SCAN", "starting_structure": "a measured one from the Crystallography Open Database"}, "values": {"formation_energy_with_its_atom_put_in_its_element_eV": null, "element_as": null, "change_of_net_moment_muB": null}, "ground_state": {"method": "r²SCAN", "program": "dft", "energy_above_hull_meV_per_atom": 0, "magnetic_order": "none"}, "notes_on_the_results": {"notes": ["Its energy isn't settled. Of the 39 atoms over 5.2 Å away, it moves 2 by more than the 0.5 Å that is allowed. The largest such move is F's 0.70 Å, so the supercell may be too small for it, or the crystal unstable. In a supercell of 76 atoms that repeats every 11.5 Å, the calculation gave 6.53 eV for the vacancy, against rhombohedral Sb (space group R-3m). The vacancy is set against the supercell relaxed without it, which lies 0.08 eV under the undistorted crystal. The cell's net moment changed by 1.00 μB. A lone vacancy's energy in this crystal may be very different, so nothing here counts as a value. A learned potential (PET-OMat) finds the crystal itself ready to distort, as DFT does, so DFT started from the undistorted crystal. There was no general search for other minima, and one may be lower. Two further starting structures for DFT had a new bond between two of the vacancy's anions, or one anion moved into the empty site. One of the first kind gave the lowest form. Its lead over the other forms may include the crystal's own gain."]}, "run_times": {"this_property": ["The learned potential PET-OMat, relaxations of a supercell with a vacancy (75 atoms, 1 defect position): 58 s on 16 vCPUs (Intel Xeon).", "r²SCAN relaxation in a fixed cell, 7 runs (2×2×2 k-mesh): from 22 s (75 atoms, 7 steps) to 1.7 min (75 atoms, spin-polarised, 9 steps) on 16 vCPUs (AMD EPYC), summing to 6.8 min.", "r²SCAN single point, 10 runs: from 26 s (75 atoms, 2×2×2 k-mesh, spin-polarised) to 68 s (75 atoms, 16 k-points, spin-polarised) on 16 vCPUs (AMD EPYC), summing to 6.1 min.", "r²SCAN single point (19 atoms, 4×4×4 k-mesh): 12 s on 4 vCPUs (AMD EPYC).", "r²SCAN single point (19 atoms, 32 k-points): 9 s on 4 vCPUs (AMD EPYC).", "Together these used 3.7 vCPU-hours.", "Its runs, timed or not, include those on the perfect crystal, but not any shared ones behind its element's energy."]}}